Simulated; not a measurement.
{"formula": "Ba2YInSe5", "space_group": "Cmc2_1", "property": "the band gap in LAK, TASK, mTASK or HLE17, semilocal stand-ins for a hybrid", "method": {"name": "a meta-GGA made for gaps, starting from the crystal as relaxed in r²SCAN+rVV10", "program": "VASP 6.6.1", "settings": {"functional": "LAK"}, "run_in": "LAK", "in_general": "Each meta-GGA is self-consistent on the ground state's structure and magnetic order, without spin–orbit coupling. In our tests against measured gaps, mean errors for s–p semiconductors and wide-gap insulators were: TASK +0.1 and −0.5 eV, mTASK +0.4 and +0.5, LAK −0.2 and −2.4, HLE17 −0.3 and −1.7, and r²SCAN −0.6 and −2.5. All were low for oxides with empty d shells, and TASK averaged −0.7 in oxides and fluorides. VASP gives the levels, and our own scripts find the band edges. Any check in GPAW calls Libxc through a wrapper of our own for LAK and HLE17, and makes some of its PAW files afresh."}, "structure": {"cell": {"a": 4.27, "b": 18.811, "c": 13.322}, "sites": [["Ba", "4a", 0, 0.1172, 0], ["Ba", "4a", 0, 0.1325, 0.3679], ["Y", "4a", 0, 0.2107, 0.6639], ["In", "4a", 0, 0.4482, 0.2449], ["Se", "4a", 0, 0.05, 0.6314], ["Se", "4a", 0, 0.291, 0.0238], ["Se", "4a", 0, 0.3129, 0.3127], ["Se", "4a", 0, 0.3568, 0.6813], ["Se", "4a", 0, 0.4948, 0.9163]], "relaxed_in": "r²SCAN+rVV10", "starting_structure": "a measured one from the Crystallography Open Database"}, "values": {"band_gap_in_LAK_in_eV": 1.94, "excess_of_the_least_direct_gap_over_the_band_gap_in_LAK_in_eV": 0}, "notes_on_the_results": {"notes": ["Band gap in LAK, by VASP, on the structure that r²SCAN+rVV10 gave: 1.94 eV, direct, at Γ.", "Band gap in r²SCAN+rVV10 itself, by our DFT code in the ground state: 1.58 eV, direct, at Γ."]}, "run_times": {"this_calculation": ["VASP, LAK ground state and band-edge search (18 atoms, 20 k-points): 17 min on 16 vCPUs (Intel Xeon)."]}}